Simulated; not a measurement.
{"formula": "KAg3O2", "space_group": "Ibam", "property": "Bader charges", "method": {"name": "r²SCAN, with Bader's analysis of the density", "program": "our DFT code", "known_error": "In our tests on over 100 crystals, our DFT code's and VASP's mean charges of an element differed by 0.01 e in the median, and by about 0.3 e at most, in perchlorates, where our DFT code's match a calculation with all the electrons."}, "notes": ["A Bader charge is not an oxidation state: in a salt it's usually smaller, and in an alloy it also counts how the atoms share the space.", "Our own script averages the atoms' charges, and gives any maximum of the density on a bond between two like atoms of a non-metal or metalloid to those atoms.", "The remaining notes are on the crystal's structure and ground state.", "r²SCAN puts Cu's and Ag's filled d levels too high, so such a compound's gap is typically 0.8 to 1.5 eV too narrow, and can close."], "values": {"mean_charges_e": {"K": 0.8, "Ag": 0.45, "O": -1.08}, "mean_basin_volumes_Å3": {"K": 17.1, "Ag": 21.9, "O": 12.9}}, "structure": {"cell": {"a": 6.347, "b": 11.073, "c": 6.185}, "sites": [["K", "4a", 0, 0, 0.25], ["Ag", "4d", 0.5, 0, 0], ["Ag", "8e", 0.25, 0.25, 0.25], ["O", "8j", 0.2491, 0.1238, 0]], "relaxed_in": "r²SCAN", "starting_structure": "a calculated one from the Alexandria database"}, "ground_state": {"method": "r²SCAN", "program": "our DFT code", "energy_above_hull_meV_per_atom": 16, "magnetic_order": "none"}, "run_times": {"this_property": ["Our DFT code, r²SCAN single point with Bader charges (12 atoms, 180 k-points): 15 s on 4 vCPUs (AMD EPYC)."]}}